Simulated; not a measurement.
{"formula": "La2Ni4Sb3As", "space_group": "P-4m2", "property": "electric field gradients and quadrupole couplings", "method": {"name": "r²SCAN", "program": "our DFT code", "known_error": "In our tests on 74 crystals, 83 quadrupole couplings of various elements lay typically 10% from the measured ones, and within 25% four times in five, though small ones can be far off."}, "notes": ["The gradients are for atoms at rest. Vzz is the tensor's principal value of largest size. A coupling is the size of eQVzz/h, for the isotope's tabulated quadrupole moment Q (Stone, IAEA, INDC(NDS)-0833, 2021). A site's number counts its element's sites in the structure's order.", "Spin–orbit coupling is left out, which can move the gradients at and beside Sb. In our tests it moved some heavy elements' by next to nothing, and Bi's in Bi₂Se₃ by over half."], "caution": "Some of these results are doubtful; see the notes after them.", "structure": {"cell": {"a": 4.451, "c": 9.843}, "sites": [["La", "2g", 0, 0.5, 0.249], ["Ni", "1a", 0, 0, 0], ["Ni", "1b", 0.5, 0.5, 0], ["Ni", "2g", 0, 0.5, 0.6119], ["Sb", "1c", 0.5, 0.5, 0.5], ["Sb", "2g", 0, 0.5, 0.8713], ["As", "1d", 0, 0, 0.5]], "relaxed_in": "r²SCAN", "starting_structure": "a calculated one from the Alexandria database"}, "values": {"sites": {"La": {"Vzz_1e21_V_per_m2": 0.74, "asymmetry": 0.71, "isotope": "139La", "quadrupole_coupling_size_MHz": 3.69, "highest_NQR_line_MHz": 0.748}, "Ni1": {"Vzz_1e21_V_per_m2": -0.11, "asymmetry": 0.0, "isotope": "61Ni", "quadrupole_coupling_size_MHz": 0.429, "highest_NQR_line_MHz": 0.215}, "Ni2": {"Vzz_1e21_V_per_m2": -0.27, "asymmetry": 0.0, "isotope": "61Ni", "quadrupole_coupling_size_MHz": 1.05, "highest_NQR_line_MHz": 0.523}, "Ni3": {"Vzz_1e21_V_per_m2": 1.17, "asymmetry": 0.01, "isotope": "61Ni", "quadrupole_coupling_size_MHz": 4.59, "highest_NQR_line_MHz": 2.3}, "Sb1": {"Vzz_1e21_V_per_m2": -17.2, "asymmetry": 0.0, "isotope": "121Sb", "quadrupole_coupling_size_MHz": 226, "highest_NQR_line_MHz": 67.7}, "Sb2": {"Vzz_1e21_V_per_m2": 2.42, "asymmetry": 0.05, "isotope": "121Sb", "quadrupole_coupling_size_MHz": 31.8, "highest_NQR_line_MHz": 9.53}, "As": {"Vzz_1e21_V_per_m2": -11.7, "asymmetry": 0.0, "Vzz_axis": "along c", "isotope": "75As", "quadrupole_coupling_size_MHz": 88.1, "highest_NQR_line_MHz": 44.1}}}, "ground_state": {"method": "r²SCAN", "program": "our DFT code", "energy_above_hull_meV_per_atom": 18, "magnetic_order": "none"}, "notes_on_the_results": {"notes": ["By Löwdin's projections, As's p orbital along the axis of Vzz holds 1.35 electrons, and the two across it 1.16 each on average. These counts move charge from anions to cations, so they compare only between sites with like neighbours, and to about 0.03 electron. In our tests an imbalance of under 0.2 electron followed the gradient poorly.", "The gradient at Ni1, Ni2 and Ni3 is less sure than the known error says. In our repeats of gradients over 0.3 × 10²¹ V/m² that passed our other checks, our DFT code's and VASP's sizes differed by over a quarter at 17 of 48 sites of Ni and 12 of 44 of Ir, against 4% of all others.", "At La, Ni1, Ni2, Ni3, Sb1 and Sb2, a coarser mesh of k-points may change the gradient by up to a quarter, or by 0.04 × 10²¹ V/m² where it is small."]}, "run_times": {"this_property": ["Our DFT code, r²SCAN single point with electric field gradients (10 atoms, 1,944 k-points): 40 s on 16 vCPUs (AMD EPYC).", "Our DFT code, r²SCAN single point with electric field gradients (10 atoms, 968 k-points): 87 s on 4 vCPUs (AMD EPYC).", "Our DFT code, r²SCAN single point (10 atoms, 486 k-points): 68 s on 4 vCPUs (AMD EPYC).", "Together these used 21 vCPU-minutes."]}}